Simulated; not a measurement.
{"formula": "CoRh3Pt2", "space_group": "C2/m", "property": "band gap", "method": {"name": "HSE06, without phonons or spin–orbit coupling", "program": "dft", "known_error": "In our tests HSE06 closed several narrow gaps, of up to 0.3 eV, and an optical one of 0.75 eV. A zero can also be false where the real crystal has a lower symmetry."}, "notes": ["The remaining notes are on the crystal's structure and ground state.", "r²SCAN puts the magnetic metals Cr, Fe and Co too low in energy beside many of their compounds, so one that has been made can seem unstable, most of all where that element is among its competing phases.", "r²SCAN can give a metal moments that are too large, or that the real one lacks, and can choose the wrong order."], "caution": "The crystal's structure or ground state is in some doubt; see the notes after the results.", "structure": {"cell": {"a": 13.378, "b": 2.697, "c": 4.688, "beta": 96.85}, "sites": [["Co", "2a", 0, 0, 0], ["Rh", "2d", 0, 0.5, 0.5], ["Rh", "4i", 0.1627, 0, 0.3875], ["Pt", "4i", 0.3392, 0, 0.1125]], "relaxed_in": "r²SCAN", "starting_structure": "a calculated one from the Alexandria database"}, "values": {"band_gap_eV": 0.0}, "ground_state": {"method": "r²SCAN", "program": "dft", "energy_above_hull_meV_per_atom": 59, "band_gap_eV": 0.0, "band_gap_with_spin_orbit_eV": 0.0, "magnetic_order": "antiferromagnetic", "kind_of_order_is_decided_in_this_method": false}, "notes_on_the_results": {"notes": ["The remaining notes are on the crystal's structure and ground state.", "The magnetic order is undecided, since the lowest states are too close to rank with confidence."]}, "run_times": {"this_property": ["HSE06 single point with band energies (24 atoms, 50 k-points, bands at 11 k-points, spin-polarised): 2.8 min on 32 vCPUs (AMD EPYC).", "HSE06 single point (24 atoms, 50 k-points, spin-polarised): 2.9 min on 16 vCPUs (AMD EPYC).", "Together these used 2.3 vCPU-hours."]}}